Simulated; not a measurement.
{"formula": "CdHPO3", "space_group": "R-3", "property": "refractive index and optical absorption", "method": {"name": "r²SCAN by independent particles, moved to HSE06's gap, without excitons, local fields, phonons or spin–orbit coupling", "program": "dft", "known_error": "In our tests on 54 crystals with direct gaps over 1.2 eV, it missed the refractive index measured below the gap by 3% on average, while Abbe numbers were about a quarter too high, and absorption near the edge was often only half the measured."}, "notes": ["The remaining notes are on the crystal's structure and ground state.", "The gap in r²SCAN is typically 20 to 30% too narrow, by our tests."], "structure": {"cell": {"a": 13.575, "c": 8.393}, "sites": [["Cd", "18f", 0.0488, 0.271, 0.0937], ["H", "18f", 0.022, 0.9092, 0.3839], ["P", "18f", 0.0218, 0.1876, 0.7133], ["O", "18f", 0.0123, 0.732, 0.3636], ["O", "18f", 0.0322, 0.8527, 0.1221], ["O", "18f", 0.0888, 0.8488, 0.7203]], "relaxed_in": "r²SCAN", "starting_structure": "a measured one from the Crystallography Open Database"}, "values": {"refractive_index_at_long_wavelengths": 1.7, "electronic_permittivity": 2.88, "refractive_index_at_589_nm": 1.72, "birefringence_at_long_wavelengths": 0.001, "birefringence_at_589_nm": 0.001, "abbe_number": 55, "onset_of_direct_absorption_at_1_per_μm_eV": 6.02, "onset_above_band_gap_eV": 0.72, "onset_of_direct_absorption_at_10_per_μm_eV": 6.62, "direct_absorption_at_589_nm_per_μm": 0, "efficiency_of_an_ideal_solar_cell_0.5_μm_thick_by_direct_absorption_percent": 0.0}, "ground_state": {"method": "r²SCAN", "program": "dft", "energy_above_hull_meV_per_atom": 0, "magnetic_order": "none"}, "notes_on_the_results": {"notes": ["Every transition is moved up by 1.16 eV, which makes the least direct gap 5.58 eV, as in HSE06. The band gap in HSE06 is 5.30 eV, and without phonons nothing is absorbed between the two.", "The transition across r²SCAN's least direct gap, at Γ, is forbidden or nearly so: its Kane energy 2|p|²/m is under 0.01 eV. The first transition at that point whose mean Kane energy is 1 eV or more lies 0.90 eV higher.", "Direct absorption that is under 1 per μm, but can still matter in a thick piece, begins at the least direct gap of 5.58 eV.", "Some polarisation reaches 1 per μm at 5.81 eV, and at 6.14 eV all of them do, a spread of 0.33 eV. By axis, it is first reached at 6.14 eV across c and 5.81 eV along c.", "Up to 13 eV, the mean ε₂, smoothed, has a peak of 3.2 at 9.9 eV.", "The onsets share the error of HSE06's gap. In our tests on crystals other than halides to which it gave 4 to 6 eV, HSE06 missed 14 measured band gaps by 0.4 eV on average, nearly always too narrow, and 28 edges of absorption by as much, either way."]}, "run_times": {"this_property": ["HSE06 single point with band energies (36 atoms, 3×3×3 k-mesh, bands at 4 k-points): 57 s on 16 vCPUs (AMD EPYC).", "r²SCAN single point with independent-particle optics, 2 runs (36 atoms, 32 k-points): 28 s (1 k-point for the optics, 59 empty bands) and 32 min (100 empty bands) on 4 vCPUs (AMD EPYC).", "Together these used 2.4 vCPU-hours."]}}